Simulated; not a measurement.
{"formula": "Nb6C5", "space_group": "P3_112", "property": "relaxed structure and formation energy", "method": {"name": "r²SCAN", "program": "dft", "known_error": "On alloys and other crystals with few anions or none in our tests, it missed measured formation enthalpies by 0.05 eV per atom and volumes by 1.5% on average. Its competing phases and elements may have used any of our builds. Put on one zero, their energies agreed within 0.13 meV per atom in nine of ten, but about one magnetic run in fifty ended in another state."}, "notes": ["A learned potential took the relaxation's first steps, and DFT finished it. No distortion of lower symmetry was looked for, except any that an order of spins or orbitals brings, so the crystal may be unstable against one.", "The hull is built from a list of measured and predicted phases of these elements, in the same method. Most of those were relaxed by a learned potential and then loosely by DFT, which in a few left the potential's cell as it was.", "In our tests the cohesive energies of 22 transition metals missed by 0.4 eV per atom on average, and a compound carries its elements' errors in proportion.", "The states at the Fermi level are averaged over about 0.1 eV.", "A label such as Nb1 counts that element's sites, in the structure's order.", "The formation energy is relative to bcc Nb and graphite."], "values": {"formation_energy_eV_per_atom": -0.702, "energy_above_hull_meV_per_atom": 0, "cohesive_energy_eV_per_atom": 7.67, "band_gap_eV": 0.0, "states_at_fermi_level_per_eV_per_atom": 0.32, "unenhanced_sommerfeld_coefficient_mJ_per_K2_per_mol_of_atoms": 0.75, "density_g_per_cm3": 7.62, "volume_Å3_per_atom": 12.24, "magnetic_order": "none", "dimensions_of_bonding": 3, "is_polar": false, "nearest_neighbours_Å": {"Nb–C": 2.1}, "neighbours": {"Nb1, Nb2 and Nb3": "5 C at 2.10 to 2.28 Å and 12 Nb at 3.07 to 3.37 Å", "C1, C2, C3, C4 and C5": "6 Nb at 2.10 to 2.28 Å"}, "lowest_mixture_of_other_formulas": [{"formula": "NbC", "space_group": "Fm-3m", "share_of_atoms": 0.545, "formation_energy_eV_per_atom": -0.636, "structure_is_from": "the Materials Project"}, {"formula": "Nb3C2", "space_group": "Fddd", "share_of_atoms": 0.455, "formation_energy_eV_per_atom": -0.631, "structure_is_from": "Alexandria"}], "energy_above_that_mixture_meV_per_atom": -68}, "measured": ["Measured on Nb6C5 (phase not stated): band gap 0 eV (a metal, no gap).", "Measured on Nb6C5 (C2/m): volume 12.00 Å³/atom (diffraction)."], "structure": {"cell": {"a": 5.489, "c": 15.475}, "sites": [["Nb", "6c", 0.0914, 0.2033, 0.9178], ["Nb", "6c", 0.0905, 0.5364, 0.2554], ["Nb", "6c", 0.4429, 0.2003, 0.7493], ["C", "3a", 0.1104, 0.8896, "1/3"], ["C", "3a", 0.4434, 0.5566, "1/3"], ["C", "3a", 0.7773, 0.2227, "1/3"], ["C", "3b", 0.1135, 0.8865, "5/6"], ["C", "3b", 0.7784, 0.2216, "5/6"]], "relaxed_in": "r²SCAN", "before_relaxation": {"source": "a guess, made by putting other elements into another crystal's structure, and relaxing or resizing it with learned potentials", "space_group": "P3_112", "cell": {"a": 5.505, "c": 15.494}, "sites": [["Nb", "6c", 0.0909, 0.2029, 0.918], ["Nb", "6c", 0.0921, 0.5362, 0.2553], ["Nb", "6c", 0.4443, 0.2023, 0.7491], ["C", "3a", 0.1105, 0.8895, "1/3"], ["C", "3a", 0.445, 0.555, "1/3"], ["C", "3a", 0.7778, 0.2222, "1/3"], ["C", "3b", 0.1123, 0.8877, "5/6"], ["C", "3b", 0.778, 0.222, "5/6"]]}}, "notes_on_the_results": {"notes": ["Through its 5 C, each Nb shares edges with 8 Nb, and corners with 9 Nb (Nb–C–Nb 95 to 180°).", "Another structure of this formula, a measured one (COD 1536531) in space group C2/m, lies 3 meV per atom above the crystal, which counts as a tie, and has nearly the same volume.", "The relaxed crystal is itself among the listed phases, one built by analogy with a form of V₆C₅.", "No lower state came from starting with parallel spins."]}, "run_times": {"relaxation_and_ground_state": ["The learned potential PET-MAD, first guess at the structure, which DFT may not use (33 atoms): 17 s on 4 vCPUs (AMD EPYC).", "r²SCAN single point (33 atoms, 32 k-points, spin-polarised): 32 s on 4 vCPUs (AMD EPYC).", "r²SCAN single point, 4 runs (33 atoms): from 11 s (96 k-points, light settings) to 23 s (294 k-points) on 16 vCPUs (AMD EPYC), summing to 74 s.", "r²SCAN relaxation (33 atoms, 96 k-points, 5 steps): 21 s on 16 vCPUs (AMD EPYC).", "r²SCAN single point with band energies (33 atoms, 147 k-points, bands at 92 k-points): 40 s on 16 vCPUs (AMD EPYC).", "Together these used 39 vCPU-minutes."]}}